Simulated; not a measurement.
{"formula": "Yb2CdS4", "space_group": "Fd-3m", "property": "relaxed structure and ground state", "method": {"name": "PBE", "program": "dft", "in_general": "The crystal is relaxed with density functional theory in a plane-wave PAW code, using PBE, a GGA functional, with spin. DFT starts from a learned potential's guess (PET-MAD or PET-OMat) where that lies near the starting structure, and from the starting structure too where the guess goes far. A few collinear magnetic orders are tried wherever a moment survives, and the relaxation keeps the starting symmetry unless such an order lowers it. All this is at 0 K, for perfectly ordered crystals, without zero-point energy, spin–orbit coupling, a Hubbard U or long-range dispersion forces.", "caveats": ["The ground state's runs didn't search the filling of the open d or f shell, so a state of lower energy, perhaps with a gap, may have been missed."]}, "notes": ["Yb's 4f electrons are in the valence. Functionals often place such levels poorly, and we haven't tested PBE on them."], "values": {"volume_Å3_per_atom": 25.1, "density_g_per_cm3": 5.55, "formation_energy_eV_per_atom": -1.362, "band_gap_eV": 0.0, "magnetic_order": "antiferromagnetic", "net_spin_moment_μB_per_formula_unit": 0.0, "largest_atomic_spin_moment_μB": 0.48}, "structure": {"origin_choice": 2, "cell": {"a": 11.201}, "sites": [["Yb", "16c", 0, 0, 0], ["Cd", "8b", 0.375, 0.375, 0.375], ["S", "32e", 0.2425, 0.2425, 0.2425]], "relaxed_in": "PBE", "starting_structure": "a calculated one from the Materials Project", "before_relaxation": {"space_group": "Fd-3m", "origin_choice": 2, "cell": {"a": 11.348}, "sites": [["Yb", "16c", 0, 0, 0], ["Cd", "8b", 0.375, 0.375, 0.375], ["S", "32e", 0.2451, 0.2451, 0.2451]]}}, "notes_on_the_results": {"notes": ["Relaxed Yb₂CdS₄: space group Fd-3m, 14 atoms in the primitive cell, 25.10 Å³ per atom, 5.55 g/cm³", "Neighbours: Yb has 6 S at 2.72 Å [YbS₆ octahedron, angles 86 to 94°]. Cd has 4 S at 2.57 Å [CdS₄ tetrahedron]. S has 1 Cd at 2.57 Å and 3 Yb at 2.72 Å. The shortest Yb–Yb distance is 3.96 Å.", "Formation energy: −1.362 eV per atom, from fcc Yb (space group Fm-3m), hcp Cd (space group P6_3/mmc) and orthorhombic S₈ (space group Fddd).", "Magnetism: undecided, since the lowest states are too close to rank with confidence. One has a net moment of 1.4 μB per formula unit, and the results here are for another, which is antiferromagnetic, with no net moment. Spins are opposed in 1/3 of the Yb–Yb pairs at 3.96 Å. The spins form (100) layers 2.8 Å apart, two up and two down. The moments within atomic spheres, whose radii are about 0.4 of each atom's shortest bond and so grow with it, are Yb ±0.48; S ±0.06 and ±0.03 μB. DFT often gives a metal weak moments that the real one lacks, so these may not be real.", "This is the lowest state found from 14 collinear starts. On the structure relaxed from parallel spins, rougher runs with fewer k-points give the states these energies in meV per Yb, by the share of Yb–Yb pairs that are opposed: this order (1/3 at 3.96 Å and 2/3 at 6.86 Å), −3.5; parallel, 0; 2/3 at 3.96 Å and 1/3 at 6.86 Å, +1.4; half at 3.96 Å and half at 6.86 Å, +1.9. With the full k-points, and relaxed only where that promised a gain, this state lies 3.9 meV per Yb below parallel spins. Relaxing this order promised next to no gain, so its structure is the one to which the parallel start relaxed. The list leaves out further states, from +2.2 up.", "Band gap (PBE): none, so it is a metal. The density of states at the Fermi level, averaged over about 0.1 eV, is 1.41 per eV per atom."]}, "run_times": {"this_calculation": ["PBE single point, 16 runs (14 atoms): from 6 s (5×5×5 k-mesh, light settings) to 2.2 min (4×4×4 k-mesh, spin-polarised, light settings) on 4 vCPUs (Intel Xeon), summing to 13 min.", "PBE single point, 4 runs (spin-polarised): from 43 s (14 atoms, 4×4×4 k-mesh, light settings) to 3.4 min (28 atoms, 216 k-points) on 16 vCPUs, summing to 6.1 min.", "PBE relaxation (14 atoms, 5×5×5 k-mesh, spin-polarised, 6 steps): 25 s on 16 vCPUs (AMD EPYC).", "PBE single point with band energies (28 atoms, 216 k-points, bands at 58 k-points, spin-polarised): 4.2 min on 16 vCPUs (AMD EPYC).", "Together these used 3.7 vCPU-hours."]}}